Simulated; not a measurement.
{"formula": "La5RuIn", "space_group": "P4/mmm", "property": "relaxed structure and formation energy", "method": {"name": "r²SCAN", "program": "dft", "known_error": "On alloys and other crystals with few anions or none in our tests, it missed measured formation enthalpies by 0.05 eV per atom and volumes by 1.5% on average. Its competing phases and elements may have used any of our builds. Put on one zero, their energies agreed within 0.13 meV per atom in nine of ten, but about one magnetic run in fifty ended in another state."}, "notes": ["A learned potential took the relaxation's first steps, and DFT finished it. No distortion of lower symmetry was looked for, except any that an order of spins or orbitals brings, so the crystal may be unstable against one.", "The hull is built from a list of measured and predicted phases of these elements, in the same method. Most of those were relaxed by a learned potential and then loosely by DFT, which in a few left the potential's cell as it was.", "In our tests the cohesive energies of 22 transition metals missed by 0.4 eV per atom on average, and a compound carries its elements' errors in proportion.", "The states at the Fermi level are averaged over about 0.1 eV.", "A label such as La1 counts that element's sites, in the structure's order.", "The formation energy is relative to double hcp La, hcp Ru and tetragonal In.", "Our list of phases has no other structure of this formula, so none was compared.", "This is the lowest state found from seven collinear starts."], "values": {"formation_energy_eV_per_atom": -0.308, "energy_above_hull_meV_per_atom": 78, "cohesive_energy_eV_per_atom": 4.36, "band_gap_eV": 0.0, "states_at_fermi_level_per_eV_per_atom": 1.0, "unenhanced_sommerfeld_coefficient_mJ_per_K2_per_mol_of_atoms": 2.37, "density_g_per_cm3": 7.02, "volume_Å3_per_atom": 30.76, "magnetic_order": "none", "dimensions_of_bonding": 3, "is_polar": false, "nearest_neighbours_Å": {"La–Ru": 3.02, "La–La": 3.29, "La–In": 3.59}, "neighbours": {"La1": "8 La at 3.59 Å and 4 In at 3.59 Å [cuboctahedron]", "La2": "2 Ru at 3.02 Å, 7 La (1 at 3.29 and 6 at 3.59 Å) and 2 In at 3.59 Å", "Ru": "8 La at 3.02 Å [cube]", "In": "12 La at 3.59 Å [cuboctahedron]"}, "lowest_mixture_of_other_formulas": [{"formula": "La8RuIn3", "space_group": "P6_3mc", "share_of_atoms": 0.49, "formation_energy_eV_per_atom": -0.482, "structure_is_by_analogy": true}, {"formula": "La4Ru", "space_group": "I4_1/amd", "share_of_atoms": 0.408, "formation_energy_eV_per_atom": -0.244, "structure_is_from": "Alexandria"}, {"formula": "La3RuIn", "space_group": "P6_3/mmc", "share_of_atoms": 0.102, "formation_energy_eV_per_atom": -0.502, "structure_is_from": "OQMD"}], "energy_above_that_mixture_meV_per_atom": 78}, "structure": {"cell": {"a": 5.077, "c": 8.353}, "sites": [["La", "1a", 0, 0, 0], ["La", "4i", 0, 0.5, 0.3031], ["Ru", "1b", 0, 0, 0.5], ["In", "1c", 0.5, 0.5, 0]], "relaxed_in": "r²SCAN", "before_relaxation": {"source": "a calculated one from the Alexandria database", "space_group": "P4/mmm", "cell": {"a": 5.071, "c": 8.358}, "sites": [["La", "1a", 0, 0, 0], ["La", "4i", 0, 0.5, 0.3007], ["Ru", "1b", 0, 0, 0.5], ["In", "1c", 0.5, 0.5, 0]]}}, "run_times": {"relaxation_and_ground_state": ["The learned potential PET-MAD, first guess at the structure, which DFT may not use (7 atoms): 10 s on 4 vCPUs (Intel Xeon).", "r²SCAN single point, 21 runs: from 7 s (7 atoms, 150 k-points, light settings) to 54 s (14 atoms, 100 k-points, spin-polarised, light settings) on 4 vCPUs (AMD EPYC), summing to 8.5 min.", "r²SCAN single point, 4 runs (14 atoms, spin-polarised): from 18 s (96 k-points, light settings) to 65 s (196 k-points) on 16 vCPUs (AMD EPYC), summing to 2.5 min.", "r²SCAN relaxation, 2 runs (7 atoms, 192 k-points, spin-polarised, 5 steps): 13 to 23 s each on 16 vCPUs (AMD EPYC).", "r²SCAN single point with band energies (7 atoms, 192 k-points, bands at 123 k-points): 18 s on 4 vCPUs (AMD EPYC).", "Together these used 85 vCPU-minutes."]}}